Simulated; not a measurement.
{"formula": "VFeZn", "space_group": "P3m1", "property": "magnetic ground state among collinear orders", "method": {"name": "r²SCAN", "program": "dft", "known_error": "On metals of V to Ni other than oxides and halides in our tests, it told rightly whether a magnet has a net moment or is an antiferromagnet in 82 of 96, made strong magnets' net moments 14% too large on average, and gave moments to 13 of 22 that have no magnetic order. Its competing phases and elements may have used any of our builds. Put on one zero, their energies agreed within 0.13 meV per atom in nine of ten, but about one magnetic run in fifty ended in another state."}, "notes": ["The moments are spins alone, and a site's is that within a sphere whose radius is about 0.4 of its atom's shortest bond.", "The polarisation is averaged over about 0.1 eV.", "Moments that are too large can reverse the polarisation's sign, as they do in iron.", "r²SCAN puts the magnetic metals Cr, Fe and Co too low in energy beside many of their compounds, so one that has been made can seem unstable, most of all where that element is among its competing phases.", "In our tests r²SCAN made most magnetic metals' net moments too large, a few by over half. A weak moment can be several times too large, and even a large one may not be real."], "caution": "Some of these results are doubtful; see the notes after them.", "values": {"magnetic_order": "ferrimagnetic", "kind_of_order_is_decided_in_this_method": true, "net_moment_μB_per_formula_unit": 1.09, "magnetisation_T": 0.33, "site_moments_μB": {"V": -1.02, "Fe": 2.43}, "spin_polarisation_at_fermi_level_percent": 64, "list_of_orders": [{"order": "the ground state's order (spins opposed in none of the V–V pairs at 2.51 Å and all of the Fe–V pairs at 2.51 Å)", "energy_meV_per_magnetic_atom": 0}, {"order": "spins opposed in none of the V–V pairs at 2.51 Å and 2/3 of the Fe–V pairs at 2.51 Å (0.5 μB on V)", "energy_meV_per_magnetic_atom": 24}, {"order": "spins opposed in all of the V–V pairs at 2.51 Å and all of the Fe–V pairs at 2.51 Å (1.5 μB on V)", "energy_meV_per_magnetic_atom": 34}]}, "structure": {"cell": {"a": 4.188, "c": 2.509}, "sites": [["V", "1a", 0, 0, 0], ["Fe", "1b", "1/3", "2/3", 0.2702], ["Zn", "1c", "2/3", "1/3", 0.5793]], "relaxed_in": "r²SCAN", "starting_structure": "a calculated one from the Alexandria database"}, "ground_state": {"method": "r²SCAN", "program": "dft", "energy_above_hull_meV_per_atom": 94}, "notes_on_the_results": {"notes": ["By their coarse meshes of k-points, the list's energies can be several meV off.", "Spins are opposed in all of the Fe–V pairs at 2.51 Å and in all at 3.03 Å.", "This is the lowest state found from ten collinear starts. The list's distances and energies, per V or Fe atom, are from rougher runs with fewer k-points, on the structure relaxed from parallel spins. Some spins of a parallel start turned over by themselves, so there is no relaxed parallel state to compare with. The list leaves out further states, from +41 up."]}}